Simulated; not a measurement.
{"formula": "Dy3FeO6", "space_group": "Cmc2_1", "property": "magnetic ground state among collinear orders", "method": {"name": "r²SCAN+U (U = 2.5 eV on Fe)", "program": "our DFT code", "known_error": "On oxides and halides with a U in our tests, it told rightly whether a magnet has a net moment or is an antiferromagnet in 158 of 184, missed measured ordered moments by 0.3 μB on average, and gave an order to 10 of 11 that really have none. Its competing phases and elements may have used any of our builds. Put on one zero, their energies agreed within 0.13 meV per atom in nine of ten, but about one magnetic run in fifty ended in another state."}, "notes": ["The moments are spins alone, and a site's is that within a sphere whose radius is about 0.4 of its atom's shortest bond.", "A label such as O1 counts that element's sites, in the structure's order.", "Dy is calculated as trivalent, with its 4f electrons held in the core, so their moment and levels are left out. Its PAW file is pslibrary's, regenerated with an added f projector that was set by agreement with VASP.", "In our tests on oxides, the gap in r²SCAN with a U missed measured ones by 0.5 eV on average, and was about as often too wide as too narrow."], "caution": "Some of these results are doubtful; see the notes after them.", "values": {"magnetic_order_without_4f_moments": "ferromagnetic", "kind_of_order_is_decided_in_this_method": true, "net_moment_without_4f_moments_μB_per_formula_unit": 5.0, "magnetisation_without_4f_moments_T": 0.44, "site_moments_without_4f_moments_μB": {"Fe": 3.73, "O1": 0.14, "O2": 0.17, "O3": 0.18}, "list_of_orders": [{"order": "parallel spins", "energy_meV_per_magnetic_atom": 0}, {"order": "spins opposed in none of the Fe–Fe pairs at 5.05 Å, half at 5.34 Å and all at 7.33 Å", "energy_meV_per_magnetic_atom": 1.0}, {"order": "spins opposed in none of the Fe–Fe pairs at 5.05 Å, half at 5.34 Å and none at 7.33 Å", "energy_meV_per_magnetic_atom": 1.0}, {"order": "spins opposed in none of the Fe–Fe pairs at 5.05 Å, all at 5.34 Å and none at 7.33 Å", "energy_meV_per_magnetic_atom": 2.1}, {"order": "spins opposed in all of the Fe–Fe pairs at 5.05 Å, none at 5.34 Å and all at 7.33 Å", "energy_meV_per_magnetic_atom": 2.1}]}, "structure": {"cell": {"a": 8.823, "b": 11.06, "c": 5.432}, "sites": [["Dy", "4a", 0, 0.1022, 0], ["Dy", "8b", 0.1927, 0.3948, 0.0478], ["Fe", "4a", 0, 0.3077, 0.5765], ["O", "4a", 0, 0.2831, 0.2336], ["O", "4a", 0, 0.4622, 0.7322], ["O", "8b", 0.1586, 0.2363, 0.7586], ["O", "8b", 0.1606, 0.0163, 0.2741]], "relaxed_in": "r²SCAN+U (U = 2.5 eV on Fe)", "starting_structure": "a calculated one from the Open Quantum Materials Database"}, "ground_state": {"method": "r²SCAN+U", "program": "our DFT code", "energy_above_hull_meV_per_atom": 15}, "notes_on_the_results": {"notes": ["By their coarse meshes of k-points, the list's energies can be several meV off.", "This is the lowest state found from 11 collinear starts. The list's distances and energies, per Fe, are from rougher runs with fewer k-points, on the structure relaxed from parallel spins. With the full k-points, and relaxed only where that promised a gain, the best other state lies 1.0 meV per Fe higher. The list leaves out further states, from +2.7 up."]}}